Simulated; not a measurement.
{"formula": "Li4InTcO6", "space_group": "C2", "property": "magnetic ground state among collinear orders", "method": {"name": "r²SCAN", "program": "dft", "known_error": "On insulators without a U in our tests, it told rightly whether a magnet has a net moment or is an antiferromagnet in 124 of 135, missed measured ordered moments by 0.4 μB on average, and gave an order to 9 of 22 that really have none. Its competing phases and elements may have used any of our builds. Put on one zero, their energies agreed within 0.13 meV per atom in nine of ten, but about one magnetic run in fifty ended in another state."}, "notes": ["The moments are spins alone, and a site's is that within a sphere whose radius is about 0.4 of its atom's shortest bond. That holds only a third to three quarters of a 4d or 5d ion's spin.", "A label such as O1 counts that element's sites, in the structure's order."], "caution": "Some of these results are doubtful; see the notes after them.", "values": {"magnetic_order": "ferromagnetic", "kind_of_order_is_decided_in_this_method": true, "net_moment_μB_per_formula_unit": 2.0, "magnetisation_T": 0.2, "site_moments_μB": {"Tc": 1.12, "O1": [0.04, 0.01], "O2": [0.08, 0.05], "O3": [0.07, 0.01]}, "list_of_orders_from_another_structure_or_filling": [{"order": "parallel spins", "energy_meV_per_magnetic_atom": 0}, {"order": "spins opposed in none of the Tc–Tc pairs at 5.13 Å, all at 5.25 Å and half at 5.28 Å", "energy_meV_per_magnetic_atom": 11.4}, {"order": "spins opposed in all of the Tc–Tc pairs at 5.13 Å, none at 5.25 Å and none at 5.28 Å", "energy_meV_per_magnetic_atom": 13.1}, {"order": "spins opposed in none of the Tc–Tc pairs at 5.13 Å, none at 5.25 Å and all at 5.28 Å", "energy_meV_per_magnetic_atom": 13.4}]}, "structure": {"cell": {"a": 5.256, "b": 9.165, "c": 5.14, "beta": 109.64}, "sites": [["Li", "2a", 0, 0, 0], ["Li", "2a", 0, 0.3129, 0], ["Li", "2a", 0, 0.6414, 0], ["Li", "2b", 0, 0.1584, 0.5], ["In", "2b", 0, 0.8206, 0.5], ["Tc", "2b", 0, 0.4895, 0.5], ["O", "4c", 0.2296, 0.49, 0.2717], ["O", "4c", 0.2324, 0.3378, 0.7377], ["O", "4c", 0.2308, 0.6444, 0.7421]], "relaxed_in": "r²SCAN", "starting_structure": "a calculated one from the Open Quantum Materials Database"}, "ground_state": {"method": "r²SCAN", "program": "dft", "energy_above_hull_meV_per_atom": 59}, "notes_on_the_results": {"notes": ["By their coarse meshes of k-points, the list's energies can be several meV off.", "The runs in the list of orders had another structure, spin state or filling of the orbitals than the ground state, so their energies don't measure the coupling of its spins.", "This is the lowest state found from eight collinear starts. The list's distances and energies, per Tc, are from rougher runs with fewer k-points, on the structure to which parallel spins first relaxed. With the two compared states relaxed and with the full k-points, the best other state lies 1.4 meV per Tc higher. The list leaves out further states, from +14.4 up.", "Parallel spins gain 28 meV per Tc by a distortion that changes the crystal's symmetry, to which an opposed order led, and the comparison allows for that.", "A distortion to a lower symmetry strains the crystal by up to 0.4% and shifts atoms by up to 0.06 Å, which is averaged out in the structure that is given. Before that averaging, Tc has 6 O at 1.93 to 2.04 Å.", "Without a U, the gap in r²SCAN of a compound with moments on an open d shell can be several times too narrow."]}}